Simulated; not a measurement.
{"material": "Al₀.₁₂₅Ga₀.₈₇₅N/In₀.₀₆₂₅Al₀.₉₃₇₅N on AlN(0001)", "family": "junctions of wurtzite nitrides and oxides", "design": {"substrate": "AlN", "face": "0001", "first": "Al0.125Ga0.875N", "second": "In0.0625Al0.9375N"}, "junction": "Al₀.₁₂₅Ga₀.₈₇₅N/In₀.₀₆₂₅Al₀.₉₃₇₅N on AlN(0001)", "substrate": "AlN", "face": "0001", "method": "VASP. Each layer is strained to the substrate's lattice and relaxed in r²SCAN+rVV10. Its band edges are HSE06's, plus the shift that spin–orbit coupling gives the valence edge in r²SCAN. A superlattice of the two, relaxed in r²SCAN, lines them up. An alloy's conduction edge is the centre of its lowest unfolded valley.", "check_against_measurements": {"summary": "Against ten measured wurtzite junctions, all with GaN or ZnO as one side, changes in the barrier for holes were worse than predicting none. That comes from ScAlN on GaN, which missed a second-hand value (Jin et al., 2020, as quoted by Lonergan et al., 2026) by 0.79 eV. Our DFT code gives the same barrier within 0.01, and the cause is unchecked. Scandium was left out of these rules after that was seen. The other nine missed by 0.07 on average, where their measured barriers average only 0.11 and none is over 0.25, so they miss the bar too. Of four barriers for electrons, two came out at about half the measured value, and one at over twice it. Larger barriers are unchecked, and the gaps weren't scored.", "properties": {"barrier for electrons": {"bar": "missed, with only four measured junctions against the six needed, which were 0.18 eV off on barriers that average 0.33", "least_change_taken_as_resolved": "0.35 eV"}, "barrier for holes": {"bar": "missed, with an error in a change of 0.25 eV, or 0.09 without one junction with scandium, where predicting no change has 0.17 and the bar is half of that", "least_change_taken_as_resolved": "0.35 eV"}}, "failed": {"barrier for holes, counting one junction with scandium, which was then left out of the family": "an error in a change of 0.25 eV, against a bar of 0.09 and 0.17 for predicting no change"}}, "limits": "The atoms are at rest and the interfaces abrupt. Each layer is taken as coherent and uniform, whether or not it could be grown so. This method's gaps are mostly too small, by up to about 0.3 eV in cubic III–V compounds, 0.5 in cubic II–VI ones and 0.9 in ZnO, so it can close a narrow gap that is really open. On this polar face the layers' polarisation gives them fields. The barriers are the steps at the interfaces, without those. An alloy's small cell can split its top valence bands without any strain, which lifts its valence edge. The small cell also mixes the valleys, so the conduction edge can lie 0.3 eV above the cell's lowest level, and is then uncertain by about 0.1. The line-up is the mean over two cuts of the alloy's cell, of which the first is shown.", "definition": "A barrier is the step in energy that a carrier meets in passing from the first layer into the second, as the mean of the superlattice's two interfaces. For electrons it is the second layer's conduction edge less the first's, and for holes the first layer's valence edge less the second's.", "barriers_eV": {"HSE06": {"electrons": 0.811, "holes": 0.594}, "HSE06 with spin–orbit coupling": {"electrons": 0.811, "holes": 0.579}}, "alignment_as_calculated": "of type I, with both carriers in the first layer", "fields_along_0001_in_the_superlattices_layers_MV_per_cm": [-3.7, 3.7], "first_layer": {"material": "Al0.125Ga0.875N", "cell": "one special quasirandom structure of 32 atoms", "unstrained_a_by_Vegards_law_A": 3.172, "mean_strain_in_plane_percent": -2.21, "strain_along_growth_axis_percent": 1.15, "mean_tensile_stress_in_plane_GPa": -10.7, "mean_bond_lengths_A": {"Al–N": 1.874, "Ga–N": 1.925}, "band_gap_eV": {"HSE06": 3.584, "HSE06 with spin–orbit coupling": 3.584}, "HSE06_valleys_above_conduction_edge_eV": {"Γ": [0.0], "U": [1.81, 1.82, 1.81], "K": [2.38], "M": [3.08, 3.09, 3.08]}, "r2SCAN_splitting_of_top_two_valence_bands_by_strain_and_the_cells_low_symmetry_eV": 0.007, "structure_before_relaxing": {"cell_A": [[6.204, 0.0, 0.0], [-3.102, 5.373, 0.0], [0.0, 0.0, 10.449]], "symbols": ["Al", "N", "Ga", "N", "Ga", "N", "Ga", "N", "Ga", "N", "Al", "N", "Ga", "N", "Ga", "N", "Ga", "N", "Ga", "N", "Ga", "N", "Ga", "N", "Ga", "N", "Ga", "N", "Ga", "N", "Ga", "N"], "positions_A": [[-0.0, 1.791, 1.306], [-0.0, 1.791, 3.265], [1.551, 0.895, 3.918], [1.551, 0.895, 0.653], [-0.0, 1.791, 6.531], [-0.0, 1.791, 8.49], [1.551, 0.895, 9.143], [1.551, 0.895, 5.878], [-1.551, 4.477, 1.306], [-1.551, 4.477, 3.265], [-0.0, 3.582, 3.918], [-0.0, 3.582, 0.653], [-1.551, 4.477, 6.531], [-1.551, 4.477, 8.49], [-0.0, 3.582, 9.143], [-0.0, 3.582, 5.878], [3.102, 1.791, 1.306], [3.102, 1.791, 3.265], [4.653, 0.895, 3.918], [4.653, 0.895, 0.653], [3.102, 1.791, 6.531], [3.102, 1.791, 8.49], [4.653, 0.895, 9.143], [4.653, 0.895, 5.878], [1.551, 4.477, 1.306], [1.551, 4.477, 3.265], [3.102, 3.582, 3.918], [3.102, 3.582, 0.653], [1.551, 4.477, 6.531], [1.551, 4.477, 8.49], [3.102, 3.582, 9.143], [3.102, 3.582, 5.878]]}, "structure_after_relaxing": {"cell_A": [[6.204, 0.0, 0.0], [-3.102, 5.373, 0.0], [0.0, 0.0, 10.429]], "symbols": ["Al", "N", "Ga", "N", "Ga", "N", "Ga", "N", "Ga", "N", "Al", "N", "Ga", "N", "Ga", "N", "Ga", "N", "Ga", "N", "Ga", "N", "Ga", "N", "Ga", "N", "Ga", "N", "Ga", "N", "Ga", "N"], "positions_A": [[-0.0, 1.793, 1.318], [-0.0, 1.831, 3.21], [1.543, 0.899, 3.911], [1.514, 0.913, 0.668], [0.0, 1.799, 6.52], [-0.0, 1.794, 8.457], [1.546, 0.895, 9.147], [1.549, 0.897, 5.851], [-1.548, 4.477, 1.325], [-1.518, 4.459, 3.269], [-0.0, 3.574, 3.9], [0.0, 3.542, 0.662], [-1.541, 4.474, 6.517], [-1.545, 4.478, 8.462], [-0.0, 3.579, 9.149], [0.0, 3.578, 5.79], [3.102, 1.79, 1.312], [3.102, 1.792, 3.247], [4.66, 0.899, 3.911], [4.69, 0.913, 0.668], [3.102, 1.788, 6.53], [3.102, 1.787, 8.473], [4.658, 0.895, 9.147], [4.655, 0.897, 5.851], [1.548, 4.477, 1.325], [1.518, 4.459, 3.269], [3.102, 3.584, 3.923], [3.102, 3.585, 0.644], [1.541, 4.474, 6.517], [1.545, 4.478, 8.462], [3.102, 3.584, 9.133], [3.102, 3.581, 5.861]]}}, "second_layer": {"material": "In0.0625Al0.9375N", "cell": "one special quasirandom structure of 32 atoms", "unstrained_a_by_Vegards_law_A": 3.129, "mean_strain_in_plane_percent": -0.86, "strain_along_growth_axis_percent": 0.61, "mean_tensile_stress_in_plane_GPa": -4.1, "mean_bond_lengths_A": {"Al–N": 1.887, "In–N": 2.075}, "band_gap_eV": {"HSE06": 4.989, "HSE06 with spin–orbit coupling": 4.974}, "HSE06_valleys_above_conduction_edge_eV": {"Γ": [0.0], "U": [0.98, 0.98, 0.98], "K": [1.11], "M": [1.83, 1.83, 1.83]}, "r2SCAN_splitting_of_top_two_valence_bands_by_strain_and_the_cells_low_symmetry_eV": 0.031, "structure_before_relaxing": {"cell_A": [[6.204, 0.0, 0.0], [-3.102, 5.373, 0.0], [0.0, 0.0, 10.086]], "symbols": ["In", "N", "Al", "N", "Al", "N", "Al", "N", "Al", "N", "Al", "N", "Al", "N", "Al", "N", "Al", "N", "Al", "N", "Al", "N", "Al", "N", "Al", "N", "Al", "N", "Al", "N", "Al", "N"], "positions_A": [[-0.0, 1.791, 1.261], [-0.0, 1.791, 3.152], [1.551, 0.895, 3.782], [1.551, 0.895, 0.63], [-0.0, 1.791, 6.304], [-0.0, 1.791, 8.195], [1.551, 0.895, 8.826], [1.551, 0.895, 5.674], [-1.551, 4.477, 1.261], [-1.551, 4.477, 3.152], [-0.0, 3.582, 3.782], [-0.0, 3.582, 0.63], [-1.551, 4.477, 6.304], [-1.551, 4.477, 8.195], [-0.0, 3.582, 8.826], [-0.0, 3.582, 5.674], [3.102, 1.791, 1.261], [3.102, 1.791, 3.152], [4.653, 0.895, 3.782], [4.653, 0.895, 0.63], [3.102, 1.791, 6.304], [3.102, 1.791, 8.195], [4.653, 0.895, 8.826], [4.653, 0.895, 5.674], [1.551, 4.477, 1.261], [1.551, 4.477, 3.152], [3.102, 3.582, 3.782], [3.102, 3.582, 0.63], [1.551, 4.477, 6.304], [1.551, 4.477, 8.195], [3.102, 3.582, 8.826], [3.102, 3.582, 5.674]]}, "structure_after_relaxing": {"cell_A": [[6.204, 0.0, 0.0], [-3.102, 5.373, 0.0], [0.0, 0.0, 10.095]], "symbols": ["In", "N", "Al", "N", "Al", "N", "Al", "N", "Al", "N", "Al", "N", "Al", "N", "Al", "N", "Al", "N", "Al", "N", "Al", "N", "Al", "N", "Al", "N", "Al", "N", "Al", "N", "Al", "N"], "positions_A": [[-0.0, 1.791, 1.289], [-0.0, 1.791, 3.398], [1.572, 0.883, 3.831], [1.671, 0.826, 0.558], [0.0, 1.791, 6.292], [-0.0, 1.791, 8.209], [1.566, 0.887, 8.778], [1.564, 0.888, 5.72], [-1.54, 4.483, 1.237], [-1.545, 4.481, 3.16], [0.0, 3.606, 3.831], [0.0, 3.721, 0.558], [-1.559, 4.473, 6.305], [-1.564, 4.47, 8.189], [0.0, 3.599, 8.778], [-0.0, 3.597, 5.72], [3.102, 1.779, 1.237], [3.102, 1.784, 3.16], [4.632, 0.883, 3.831], [4.533, 0.826, 0.558], [3.102, 1.801, 6.305], [3.102, 1.806, 8.189], [4.638, 0.887, 8.778], [4.64, 0.888, 5.72], [1.54, 4.483, 1.237], [1.545, 4.481, 3.16], [3.102, 3.582, 3.762], [3.102, 3.582, 0.648], [1.559, 4.473, 6.305], [1.564, 4.47, 8.189], [3.102, 3.582, 8.821], [3.102, 3.582, 5.666]]}}, "superlattice_before_relaxing": {"cell_A": [[6.204, 0.0, 0.0], [-3.102, 5.373, 0.0], [0.0, 0.0, 30.785]], "symbols": ["Al", "N", "Ga", "N", "Ga", "N", "Ga", "N", "Ga", "N", "Al", "N", "Ga", "N", "Ga", "N", "Ga", "N", "Ga", "N", "Ga", "N", "Ga", "N", "Ga", "N", "Ga", "N", "Ga", "N", "Ga", "N", "Al", "N", "Ga", "N", "Ga", "N", "Al", "N", "Ga", "N", "Ga", "N", "Ga", "N", "Ga", "N", "In", "N", "Al", "N", "Al", "N", "Al", "N", "Al", "N", "Al", "N", "Al", "N", "Al", "N", "Al", "N", "Al", "N", "Al", "N", "Al", "N", "Al", "N", "Al", "N", "Al", "N", "Al", "N", "In", "N", "Al", "N", "Al", "N", "Al", "N", "Al", "N", "Al", "N", "Al", "N", "Al", "N"], "positions_A": [[-0.0, 1.793, 1.318], [0.0, 1.831, 3.21], [1.543, 0.899, 3.911], [1.514, 0.913, 0.668], [0.0, 1.799, 6.52], [-0.0, 1.794, 8.457], [1.546, 0.895, 9.147], [1.549, 0.897, 5.851], [-1.548, 4.477, 1.325], [-1.518, 4.459, 3.269], [-0.0, 3.574, 3.9], [0.0, 3.542, 0.662], [-1.541, 4.474, 6.517], [-1.545, 4.478, 8.462], [-0.0, 3.579, 9.149], [0.0, 3.578, 5.79], [3.102, 1.79, 1.312], [3.102, 1.792, 3.247], [4.66, 0.899, 3.911], [4.69, 0.913, 0.668], [3.102, 1.788, 6.53], [3.102, 1.787, 8.473], [4.658, 0.895, 9.147], [4.655, 0.897, 5.851], [1.548, 4.477, 1.325], [1.518, 4.459, 3.269], [3.102, 3.584, 3.923], [3.102, 3.585, 0.644], [1.541, 4.474, 6.517], [1.545, 4.478, 8.462], [3.102, 3.584, 9.133], [3.102, 3.581, 5.861], [-0.0, 1.793, 11.746], [0.0, 1.831, 13.639], [1.543, 0.899, 14.339], [1.514, 0.913, 11.096], [-1.548, 4.477, 11.753], [-1.518, 4.459, 13.698], [-0.0, 3.574, 14.329], [0.0, 3.542, 11.091], [3.102, 1.79, 11.741], [3.102, 1.792, 13.676], [4.66, 0.899, 14.339], [4.69, 0.913, 11.096], [1.548, 4.477, 11.753], [1.518, 4.459, 13.698], [3.102, 3.584, 14.351], [3.102, 3.585, 11.072], [-0.0, 1.791, 16.932], [-0.0, 1.791, 19.041], [1.572, 0.883, 19.474], [1.671, 0.826, 16.201], [-0.0, 1.791, 21.935], [-0.0, 1.791, 23.852], [1.566, 0.887, 24.421], [1.564, 0.888, 21.363], [-1.54, 4.483, 16.88], [-1.545, 4.481, 18.803], [-0.0, 3.606, 19.474], [-0.0, 3.721, 16.201], [-1.559, 4.473, 21.948], [-1.564, 4.47, 23.832], [-0.0, 3.599, 24.421], [0.0, 3.597, 21.363], [3.102, 1.779, 16.88], [3.102, 1.784, 18.803], [4.632, 0.883, 19.474], [4.533, 0.826, 16.201], [3.102, 1.801, 21.948], [3.102, 1.806, 23.832], [4.638, 0.887, 24.421], [4.64, 0.888, 21.363], [1.54, 4.483, 16.88], [1.545, 4.481, 18.803], [3.102, 3.582, 19.405], [3.102, 3.582, 16.291], [1.559, 4.473, 21.948], [1.564, 4.47, 23.832], [3.102, 3.582, 24.464], [3.102, 3.582, 21.309], [-0.0, 1.791, 27.027], [-0.0, 1.791, 29.136], [1.572, 0.883, 29.569], [1.671, 0.826, 26.296], [-1.54, 4.483, 26.975], [-1.545, 4.481, 28.898], [-0.0, 3.606, 29.569], [-0.0, 3.721, 26.296], [3.102, 1.779, 26.975], [3.102, 1.784, 28.898], [4.632, 0.883, 29.569], [4.533, 0.826, 26.296], [1.54, 4.483, 26.975], [1.545, 4.481, 28.898], [3.102, 3.582, 29.5], [3.102, 3.582, 26.386]]}, "superlattice_after_relaxing": {"cell_A": [[6.204, 0.0, 0.0], [-3.102, 5.373, 0.0], [0.0, 0.0, 30.785]], "symbols": ["Al", "N", "Ga", "N", "Ga", "N", "Ga", "N", "Ga", "N", "Al", "N", "Ga", "N", "Ga", "N", "Ga", "N", "Ga", "N", "Ga", "N", "Ga", "N", "Ga", "N", "Ga", "N", "Ga", "N", "Ga", "N", "Al", "N", "Ga", "N", "Ga", "N", "Al", "N", "Ga", "N", "Ga", "N", "Ga", "N", "Ga", "N", "In", "N", "Al", "N", "Al", "N", "Al", "N", "Al", "N", "Al", "N", "Al", "N", "Al", "N", "Al", "N", "Al", "N", "Al", "N", "Al", "N", "Al", "N", "Al", "N", "Al", "N", "Al", "N", "In", "N", "Al", "N", "Al", "N", "Al", "N", "Al", "N", "Al", "N", "Al", "N", "Al", "N"], "positions_A": [[0.0, 1.794, 1.289], [-0.0, 1.832, 3.197], [1.54, 0.901, 3.898], [1.529, 0.905, 0.673], [0.0, 1.798, 6.51], [-0.0, 1.794, 8.452], [1.545, 0.897, 9.136], [1.548, 0.897, 5.844], [-1.553, 4.473, 1.33], [-1.521, 4.457, 3.275], [0.0, 3.572, 3.889], [-0.0, 3.559, 0.664], [-1.539, 4.475, 6.507], [-1.543, 4.48, 8.457], [-0.0, 3.578, 9.139], [-0.0, 3.577, 5.784], [3.102, 1.797, 1.32], [3.102, 1.796, 3.255], [4.664, 0.901, 3.898], [4.675, 0.905, 0.673], [3.102, 1.785, 6.519], [3.102, 1.785, 8.468], [4.659, 0.897, 9.136], [4.656, 0.897, 5.845], [1.553, 4.473, 1.33], [1.521, 4.457, 3.275], [3.102, 3.584, 3.928], [3.102, 3.584, 0.611], [1.539, 4.475, 6.507], [1.542, 4.48, 8.457], [3.102, 3.585, 9.108], [3.102, 3.582, 5.868], [-0.0, 1.795, 11.74], [-0.0, 1.833, 13.65], [1.56, 0.891, 14.305], [1.512, 0.916, 11.091], [-1.553, 4.475, 11.727], [-1.528, 4.454, 13.67], [-0.0, 3.597, 14.296], [-0.0, 3.541, 11.086], [3.102, 1.797, 11.715], [3.102, 1.806, 13.65], [4.644, 0.891, 14.305], [4.692, 0.916, 11.091], [1.553, 4.475, 11.727], [1.528, 4.454, 13.67], [3.102, 3.586, 14.351], [3.102, 3.586, 11.048], [0.0, 1.804, 16.951], [0.0, 1.79, 19.051], [1.572, 0.881, 19.488], [1.67, 0.829, 16.237], [0.0, 1.789, 21.949], [0.0, 1.79, 23.858], [1.567, 0.885, 24.433], [1.564, 0.886, 21.369], [-1.533, 4.481, 16.893], [-1.541, 4.477, 18.809], [0.0, 3.603, 19.494], [0.0, 3.722, 16.172], [-1.56, 4.471, 21.962], [-1.564, 4.469, 23.838], [0.0, 3.599, 24.433], [0.0, 3.595, 21.373], [3.102, 1.781, 16.907], [3.102, 1.782, 18.817], [4.632, 0.881, 19.488], [4.534, 0.829, 16.237], [3.102, 1.799, 21.959], [3.102, 1.805, 23.836], [4.637, 0.885, 24.433], [4.641, 0.886, 21.369], [1.534, 4.481, 16.893], [1.541, 4.477, 18.809], [3.102, 3.581, 19.417], [3.102, 3.583, 16.331], [1.56, 4.471, 21.962], [1.565, 4.468, 23.838], [3.102, 3.58, 24.478], [3.102, 3.582, 21.314], [-0.0, 1.79, 27.033], [-0.0, 1.79, 29.128], [1.569, 0.883, 29.577], [1.673, 0.825, 26.3], [-1.539, 4.484, 26.986], [-1.544, 4.481, 28.901], [0.0, 3.603, 29.573], [0.0, 3.721, 26.3], [3.102, 1.776, 26.988], [3.102, 1.782, 28.904], [4.635, 0.883, 29.577], [4.531, 0.825, 26.3], [1.539, 4.484, 26.986], [1.544, 4.481, 28.901], [3.102, 3.582, 29.503], [3.102, 3.581, 26.392]]}, "run_times": ["r²SCAN+rVV10 relaxation of a strained layer in VASP, 2 runs (32 atoms): 1,158 to 1,243 s each on 16 vCPUs (AMD EPYC, Intel Xeon).", "r²SCAN and HSE06 levels of a strained layer in VASP, 2 runs (32 atoms): 778 to 3,158 s each on 16 vCPUs (AMD EPYC).", "r²SCAN levels of a strained layer, without and with spin–orbit coupling, in VASP, 2 runs (32 atoms): 345 to 1,049 s each on 16 vCPUs (AMD EPYC, Intel Xeon).", "r²SCAN relaxation of the superlattice in VASP, 2 runs (96 atoms): 1,925 to 2,684 s each on 60 vCPUs (AMD EPYC, Intel Xeon)."]}